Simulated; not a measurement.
{"formula": "ZrPd3", "space_group": "P6_3/mmc", "property": "relaxed structure and formation energy", "method": {"name": "r²SCAN", "program": "dft", "known_error": "On alloys and other crystals with few anions or none in our tests, it missed measured formation enthalpies by 0.05 eV per atom and volumes by 1.5% on average. Its competing phases and elements may have used one too. Put on one zero, their energies agreed within 0.13 meV per atom in nine of ten, but about one magnetic run in fifty ended in another state."}, "notes": ["A learned potential took the relaxation's first steps, and DFT finished it. No distortion of lower symmetry was looked for, except any that an order of spins or orbitals brings, so the crystal may be unstable against one.", "The hull is built from a list of measured and predicted phases of these elements, in the same method. Most of those were relaxed by a learned potential and then loosely by DFT, which in a few left the potential's cell as it was.", "In our tests the cohesive energies of 22 transition metals missed by 0.4 eV per atom on average, and a compound carries its elements' errors in proportion.", "The states at the Fermi level are averaged over about 0.1 eV.", "A label such as Zr1 counts that element's sites, in the structure's order."], "values": {"formation_energy_eV_per_atom": -0.847, "energy_above_hull_meV_per_atom": 0, "cohesive_energy_eV_per_atom": 5.34, "band_gap_eV": 0.0, "states_at_fermi_level_per_eV_per_atom": 0.19, "unenhanced_sommerfeld_coefficient_mJ_per_K2_per_mol_of_atoms": 0.46, "density_g_per_cm3": 10.65, "volume_Å3_per_atom": 16.0, "magnetic_order": "none", "dimensions_of_bonding": 3, "is_polar": false, "nearest_neighbours_Å": {"Pd–Pd": 2.77, "Zr–Pd": 2.82}, "neighbours": {"Zr1": "12 Pd (6 at 2.82 and 6 at 2.85 Å) [cuboctahedron]", "Zr2": "12 Pd (6 at 2.82 and 6 at 2.84 Å) [anticuboctahedron]", "Pd1": "8 Pd (4 at 2.82 and 4 at 2.83 Å) and 4 Zr (2 at 2.82 and 2 at 2.84 Å) [cuboctahedron]", "Pd2": "8 Pd (2 at 2.77, 4 at 2.83 and 2 at 2.87 Å) and 4 Zr (2 at 2.82 and 2 at 2.85 Å) [anticuboctahedron]"}, "shortest_distances_of_other_pairs_Å": {"Zr–Zr": 4.0}, "lowest_mixture_of_other_formulas": [{"formula": "Zr8Pd21", "space_group": "P-1", "share_of_atoms": 0.763, "formation_energy_eV_per_atom": -0.734, "structure_is_by_analogy": true}, {"formula": "ZrPd5", "space_group": "Cmmm", "share_of_atoms": 0.237, "formation_energy_eV_per_atom": -0.617, "structure_is_by_analogy": true}], "energy_above_that_mixture_meV_per_atom": -140}, "measured": ["Measured at an unlisted temperature: a = 5.612 Å and c = 9.235 Å (Transactions of the Metallurgical Society of AIME 215, 976, 1959; COD 1523504). The relaxed volume is 1.6% larger. In the measured cell, the relaxed fractional coordinates put every atom within 0.03 Å of its measured place.", "The measured enthalpy of formation is −0.875 eV per atom, taken here to be of the form with space group P6_3/mmc (quoted by Surucu et al., Brazilian Journal of Physics, 2015).", "A measured enthalpy of formation is usually for about 298 K, and from the elements in their standard states. It includes zero-point motion and the heat that the compound and its elements take up from 0 K, which a calculated formation energy leaves out.", "Measured: formation enthalpy -338 kJ/mol.", "Measured: formation enthalpy -337.6 kJ/mol (powder, direct synthesis calorimetry).", "Measured: volume 15.74 Å³/atom (diffraction)."], "structure": {"cell": {"a": 5.643, "c": 9.282}, "sites": [["Zr", "2a", 0, 0, 0], ["Zr", "2c", "1/3", "2/3", 0.25], ["Pd", "6g", 0.5, 0, 0], ["Pd", "6h", 0.8304, 0.6608, 0.25]], "relaxed_in": "r²SCAN", "before_relaxation": {"source": "a measured one from the Crystallography Open Database", "space_group": "P6_3/mmc", "cell": {"a": 5.612, "c": 9.235}, "sites": [["Zr", "2a", 0, 0, 0], ["Zr", "2c", "1/3", "2/3", 0.25], ["Pd", "6g", 0.5, 0, 0], ["Pd", "6h", 0.833, 0.666, 0.25]]}}, "notes_on_the_results": {"notes": ["The formation energy is relative to ω-Zr (lower in r²SCAN than its usual form) and fcc Pd (ferromagnetic in r²SCAN, unlike the real metal; the moments lower it by about 10 meV per atom).", "Another structure of this formula, in space group P6_3/mmc too but with its atoms arranged differently, lies 19 meV per atom above the crystal.", "The relaxed crystal is itself among the listed phases, one from the Materials Project, and the Materials Project or the COD lists a sample in its space group.", "No lower state came from starting with parallel spins.", "Its electrons could fill whole bands, but these overlap the next by at least 1.19 eV."]}, "run_times": {"relaxation_and_ground_state": ["r²SCAN single point, 5 runs (16 atoms): from 12 s (48 k-points, spin-polarised) to 27 s (486 k-points) on 4 vCPUs (AMD EPYC), summing to 1.7 min.", "r²SCAN relaxation (16 atoms, 196 k-points, 5 steps): 11 s on 16 vCPUs (AMD EPYC).", "r²SCAN single point with band energies (16 atoms, 245 k-points, bands at 90 k-points): 13 s on 16 vCPUs (AMD EPYC).", "Together these used 13 vCPU-minutes."]}}